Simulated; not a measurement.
{"formula": "CaLa2Pd4Ga3", "space_group": "P-4m2", "property": "plasma frequency and Fermi velocity", "method": {"name": "r²SCAN", "program": "The DFT code and BoltzTraP2 26.3.1", "known_error": "In our tests on 28 metals, its plasma frequencies missed the measured ones by 13% in the median and were mostly too high, most of all in the magnets Fe and FeSn, at 1.7 and 2.6 times the measured."}, "notes": ["BoltzTraP2 interpolated the bands from 616 irreducible k-points. The sums over the Fermi surface are at 300 K, without spin–orbit coupling. The plasma frequency is Drude's, unscreened. All electrons are taken to have one mean free path λ, which isn't calculated. Correlations that make electrons heavier are left out."], "values": {"plasma_frequency_eV": 3.51, "rms_fermi_velocity_1e5_m_per_s": 4.0, "resistivity_times_mean_free_path_1e-16_ohm_m2": 16.7, "lowest_plasma_frequency_eV": 2.25, "highest_plasma_frequency_eV": 4.0, "resistivity_times_mean_free_path_along_best_axis_1e-16_ohm_m2": 12.9, "resistivity_times_mean_free_path_along_worst_axis_1e-16_ohm_m2": 41.0}, "structure": {"cell": {"a": 4.318, "c": 11.282}, "sites": [["Ca", "1a", 0, 0, 0], ["La", "2g", 0, 0.5, 0.273], ["Pd", "1c", 0.5, 0.5, 0.5], ["Pd", "1d", 0, 0, 0.5], ["Pd", "2g", 0, 0.5, 0.8421], ["Ga", "1b", 0.5, 0.5, 0], ["Ga", "2g", 0, 0.5, 0.6173]], "relaxed_in": "r²SCAN", "starting_structure": "a calculated one from the Alexandria database"}, "ground_state": {"method": "r²SCAN", "program": "dft", "energy_above_hull_meV_per_atom": 65, "magnetic_order": "none"}, "notes_on_the_results": {"notes": ["The plasma frequency is 4.00 eV in the ab plane and 2.25 along c, with a root mean square of 3.51. On their own k-mesh, these sums have 0.62 states per eV and atom at the Fermi level.", "The resistivity times λ is 12.9 × 10⁻¹⁶ Ω m² in the ab plane and 41.0 along c, with a harmonic mean of 16.7."]}, "run_times": {"this_property": ["r²SCAN single point with band energies (10 atoms, 256 k-points, bands at 50 k-points): 40 s on 4 vCPUs (Intel Xeon).", "r²SCAN single point with band energies, 6 runs (10 atoms, 256 k-points): from 15 s (bands at 105 k-points) to 42 s (bands at 320 k-points) on 16 vCPUs, summing to 2.3 min.", "BoltzTraP2, band interpolation and Boltzmann transport, 4 runs (10 atoms, 9 bands): from 6 s (50 irreducible k-points) to 11 s (616 irreducible k-points) on 4 vCPUs (Intel Xeon), summing to 29 s.", "Together these used 42 vCPU-minutes."]}}